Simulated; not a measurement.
{"formula": "Mg2ZnSe2S", "space_group": "Cmc2_1", "property": "Seebeck coefficient against doping and temperature", "of": {"carriers": "holes"}, "method": {"name": "Boltzmann equation at a constant relaxation time, on HSE06's bands with spin–orbit coupling, as our own script fitted them to its levels and r²SCAN's", "program": "The DFT code and BoltzTraP2 26.3.1"}, "notes": ["BoltzTraP2 interpolated the bands from 103 k-points that symmetry leaves distinct, and misses further points near the edges by about 1 meV.", "Each mass is that of one parabolic band with as many holes and the same conductivity or Seebeck coefficient.", "The values without an axis are for grains of all orientations side by side.", "While one sign of carrier conducts, the coefficient depends on how the relaxation time changes with energy, and not on its length. The second set of values has scattering in proportion to the density of states, which in doped crystals missed measurements by more, nearly always falling short, and sometimes had the wrong sign.", "Doping only moves the Fermi level in the static crystal's bands, which is crude at 10²¹ per cm³. Phonon drag and polarons are left out, and whether the crystal can be so doped or so heated isn't calculated.", "The remaining notes are on the crystal's structure and ground state.", "The gap in r²SCAN is typically 20 to 30% too narrow, by our tests."], "caution": "Some of these results are doubtful; see the notes after them.", "values": {"net_doping_per_cm3": [1e+18, 1e+19, 1e+20, 1e+21], "seebeck_coefficient_microvolt_per_K": {"300 K": [532, 338, 171, 57], "600 K": [652, 455, 264, 109], "900 K": [716, 518, 324, 150]}, "seebeck_coefficient_with_scattering_by_density_of_states_microvolt_per_K": {"300 K": [432, 241, 97, 21], "600 K": [561, 365, 183, 49], "900 K": [630, 433, 241, 79]}, "seebeck_coefficient_by_axis_microvolt_per_K": {"a": {"300 K": [568, 372, 192, 60], "600 K": [669, 471, 277, 110], "900 K": [723, 525, 329, 148]}, "b": {"300 K": [568, 372, 193, 61], "600 K": [670, 473, 279, 112], "900 K": [725, 527, 330, 148]}, "c": {"300 K": [505, 311, 150, 52], "600 K": [632, 435, 248, 106], "900 K": [706, 509, 316, 152]}}, "conductivity_over_relaxation_time_1e18_per_ohm_m_s": {"300 K": [0.024, 0.23, 2.1, 17], "600 K": [0.019, 0.19, 1.8, 16], "900 K": [0.016, 0.16, 1.6, 14]}, "conductivity_over_relaxation_time_by_axis_1e18_per_ohm_m_s": {"a": {"300 K": [0.015, 0.15, 1.6, 15], "600 K": [0.015, 0.15, 1.5, 14], "900 K": [0.014, 0.14, 1.3, 12]}, "b": {"300 K": [0.016, 0.16, 1.6, 15], "600 K": [0.016, 0.16, 1.6, 14], "900 K": [0.014, 0.14, 1.4, 13]}, "c": {"300 K": [0.041, 0.39, 3.1, 20], "600 K": [0.027, 0.27, 2.5, 19], "900 K": [0.021, 0.21, 2.1, 17]}}, "fermi_level_below_the_valence_band_top_eV": {"300 K": [-0.09, -0.03, 0.04, 0.2], "600 K": [-0.25, -0.13, -0.01, 0.18], "900 K": [-0.44, -0.26, -0.08, 0.15]}, "conductivity_mass_in_electron_masses": {"300 K": [1.2, 1.2, 1.4, 1.7], "600 K": [1.5, 1.5, 1.5, 1.8], "900 K": [1.7, 1.7, 1.7, 2.0]}, "seebeck_mass_in_electron_masses": {"300 K": [1.3, 1.4, 1.6, 1.9], "600 K": [1.7, 1.7, 1.8, 2.0], "900 K": [1.9, 1.9, 1.9, 2.0]}, "highest_power_factor_over_relaxation_time_1e10_W_per_m_K2_s": {"300 K": 6.8, "600 K": 19, "900 K": 31}, "doping_at_that_power_factor_per_cm3": {"300 K": 3e+20, "600 K": 7e+20, "900 K": 1e+21}, "seebeck_coefficient_at_that_power_factor_microvolt_per_K": {"300 K": 118, "600 K": 132, "900 K": 150}, "gap_of_these_bands_eV": 3.45}, "structure": {"cell": {"a": 12.335, "b": 7.063, "c": 6.575}, "sites": [["Mg", "8b", 0.1598, 0.1744, 0], ["Zn", "4a", 0, 0.3483, 0.4813], ["Se", "8b", 0.1596, 0.1752, 0.6086], ["S", "4a", 0, 0.3472, 0.1233]], "relaxed_in": "r²SCAN", "starting_structure": "a calculated one from the Alexandria database"}, "ground_state": {"method": "r²SCAN", "program": "dft", "energy_above_hull_meV_per_atom": 30, "magnetic_order": "none"}, "notes_on_the_results": {"notes": ["The bands are r²SCAN's, corrected by a fit to HSE06's own levels at 38 k-points. Near the edges the fit misses a point that is left out of it by about 1 meV, on average.", "The bands have a gap of 3.45 eV, against a gap of 3.06 eV in r²SCAN with spin–orbit coupling.", "Within 0.3 eV of their top, the valence bands have maxima at Γ (one valley) and at Γ (one valley, 0.05 eV lower).", "The highest power factor is sought among the dopings of 10¹⁷ to 10²¹ per cm³ that give the coefficient the carriers' own sign, and leave the Fermi level within 0.5 eV of the gap. At 900 K it is still rising at one of those limits."], "on_the_method": {"known_error": "In our only tests with gaps over 1 eV in r²SCAN, on three oxides and TiCoSb, whose gaps reach 2.2 eV, it fell short of all 14 measured coefficients, typically by a third."}}, "run_times": {"this_property": ["r²SCAN+SOC single point with band energies, 5 runs (12 atoms, 36 k-points): from 16 s (bands at 4 k-points) to 47 s (bands at 58 k-points) on 16 vCPUs (AMD EPYC), summing to 2.2 min.", "Gaussian-process model of a hybrid's correction to the bands, 3 runs: 1 to 2 s each on 4 vCPUs (Intel Xeon), summing to 4 s.", "HSE06+SOC single point with band energies, 4 runs (12 atoms, 3×3×3 k-mesh, light settings): from 1.8 min (bands at 6 k-points) to 2.9 min (bands at 9 k-points) on 32 vCPUs (AMD EPYC), summing to 9.3 min.", "BoltzTraP2, band interpolation and Boltzmann transport (12 atoms, 20 bands, 103 irreducible k-points): 10 s on 4 vCPUs (Intel Xeon).", "BoltzTraP2, band interpolation and search for valleys (12 atoms, 20 bands, 103 irreducible k-points): 6 s on 4 vCPUs (Intel Xeon).", "Together these used 5.6 vCPU-hours."]}}